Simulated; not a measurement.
{"film": "hydrogenated amorphous silicon carbide (SiC:H) with 42% H", "guest": "Al", "charge": "+1", "method": "Plane-wave PAW DFT in our DFT code, at Γ, in fixed periodic cells with one added atom of the guest. Many starts were proposed by a learned potential, and r²SCAN found every structure here, with a cutoff of 330 eV, coarse grids and a held total spin. Energies are single points at those structures, with a free spin and the program's search for lower electronic states, in r²SCAN, r²SCAN+rVV10 and PBEsol at 570 eV, and in HSE06 and DD-PBE0 at 510 eV. (The cutoffs are smooth, and the program's warnings quote their upper ends, 10% higher.) Another method may prefer another site, spin or path than r²SCAN's. DD-PBE0 is PBE0 with 1/ε∞ of exact exchange, here 0.24. A full shell with a wide gap was tested for a magnetic state only in r²SCAN. There is no spin–orbit coupling, and no thermal or zero-point term. A cell's highest filled and lowest empty Kohn–Sham levels are given where they lie at the guest, shifted for its images, which can put them outside the gap.", "cells": "The film is modelled by 5 periodic cells, with no surface, which were chosen from 12 for a low energy and a wide gap. Each was built from chosen groups, with no dangling bond, by Wooten, Winer and Weaire's bond switching on our own rough springs, at a chosen 1.95 g/cm³, so its chemistry is assumed, and a deposited film has more defects. The learned potential PET-MAD-S 1.6 then relaxed each, with or without a brief anneal, and kept whichever of 70 or more local disturbances lowered it, and r²SCAN+rVV10 relaxed it to zero stress. This record uses 3 of them.", "check_against_measurements": "This film and charge haven't been checked. In the method's main check, which it missed, singly charged ions' barriers in SiO₂ and As₂Se₃ were about a quarter too low. Six looser comparisons were from 56% too low to 31% too high, and four disputed or doubtful measurements were missed by factors of 2 to 9.", "known_errors": "Cells' barriers scatter by a median 21% of their mean. A missed chain leaves a barrier too high, and a missed site too low. Searched twice as hard from another seed, 11 barriers under 2.8 eV moved by a mean of 7% (37% at worst). Higher ones are usually too high: 11 moved by a mean of 12% (39% at worst), mostly downwards. The RPA, at r²SCAN's structures, differed from 113 full shells' barriers by a mean of 4%, and VASP's r²SCAN from 14 barriers by 1%. In cells four times as large, 9 barriers at charge +1 moved by a mean of 1.4%, and 3 other saddles weren't found again. Real films have rarer and deeper traps, and other defects, than a few small cells do.", "film_alone": {"atoms_in_a_cell": {"Si": 40, "C": 44, "H": 60}, "density_g_per_cm3": 1.98, "r²SCAN_permittivity_at_Γ_as_a_median_of_three_cells": {"static": 5.76, "optical": 4.25}, "gap_at_Γ_eV": {"r²SCAN": 3.09, "r²SCAN+rVV10": 3.06, "PBEsol": 2.67, "HSE06": 3.7, "DD-PBE0": 4.37}}, "definitions": "A cell's barrier is the highest top on the lowest chain of hops found that takes the guest from its lowest site to a site at least 10 Å away, and counts from the lowest site. The search, in r²SCAN, pulled the guest from the low sites in many directions, ran elastic bands between some of them, converged the saddles that mattered, and relaxed to both sides of each. The other methods were run only at the first site and r²SCAN's one or two highest tops, so they can miss their own highest. It's that atom's own barrier, with no field and no other defect. The charge is the whole cell's, and the barrier has no correction for its images. The film's strain energy is that of its atoms as they stand, with the guest taken away, over the untouched film. Its lasting change compares the last site with the first, each emptied and relaxed. Two of the film's atoms count as bonded up to 0.33 Å over their covalent radii's sum, unless both are Si, Ge, B or P and they share two or more N, O or C neighbours. A bond is listed as broken or made only if their distance also changes by over 0.5 Å, and a metal's contacts with metals, Si or Ge aren't listed.", "this_charge's_mean_energy_over_the_stablest_at_mid-gap_eV": {"r²SCAN": 0.3, "HSE06": 0.11}, "mean_barrier_eV": {"r²SCAN+rVV10": 3.01, "PBEsol": 2.53, "HSE06": 3.1, "DD-PBE0": 3.12}, "methods_spread_percent_of_r²SCAN's": 19, "methods_agree_on_the_cells'_order": true, "rates": {"about": "log₁₀ of the rate a second of such a move, from each method's mean barrier, with an assumed prefactor of 10¹³ a second, no field, and the film and the charge unchanged. An error of 0.2 eV is 1.5 powers of ten at 400 °C.", "100 °C": {"r²SCAN": -28.3, "r²SCAN+rVV10": -27.7, "PBEsol": -21.2, "HSE06": -28.9, "DD-PBE0": -29.1, "r²SCAN's_slowest_and_fastest_cells": [-39.6, -20.7]}, "400 °C": {"r²SCAN": -9.9, "r²SCAN+rVV10": -9.5, "PBEsol": -5.9, "HSE06": -10.2, "DD-PBE0": -10.4, "r²SCAN's_slowest_and_fastest_cells": [-16.2, -5.7]}}, "by_cell": {"cell 1": {"search": "4 paths that a learned potential proposed, 141 pulls and 11 bands met 83 sites and 17 converged saddles, in 7,060 force calls, of which the last 3,590 gained little or nothing.", "barrier_eV": {"r²SCAN": 2.78, "r²SCAN+rVV10": 2.75, "PBEsol": 2.37, "HSE06": 2.89, "DD-PBE0": 2.9, "r²SCAN in VASP 6.6.1": 2.78}, "r²SCAN": {"lowest_site": {"film's_bonds_changed": {"broken": {"C–H": 1}}, "neighbours_Å": "H 1.54, C 1.89, C 2.01", "cell's_moment_μB": 0, "film's_strain_energy_eV": 5.11, "atoms_within_3.6_Å_of_the_guest_xyz": "H -1.08 0.41 1.02; C 0.15 -1.08 -1.55; C 1.70 1.03 0.34; H 0.78 -0.99 1.78; H -0.74 -1.70 -1.50; H -1.03 2.16 -0.80; H -2.39 -0.97 0.20; Si 2.17 -0.53 1.34; Si 1.43 1.88 -1.47; Si 1.07 2.05 1.85; C -0.33 2.55 -1.54; Si 1.75 -2.07 -1.32; H -1.24 2.58 1.08; H -2.96 0.50 -0.91; H 1.00 1.03 2.94; Si 0.43 -0.41 -3.27; H -2.39 1.15 2.04; C 2.78 -1.89 0.30; C -0.57 2.90 1.87; H -0.73 2.31 -2.53; C 1.83 0.83 -2.95"}, "highest_top": {"distance_from_the_lowest_site_Å": 0.3, "film's_bonds_changed_since_then": "none", "neighbours_Å": "H 1.59, H 1.88, C 2.08", "cell's_moment_μB": 0.0, "guest's_Hirshfeld_moment_μB": 0.09, "highest_filled_level": {"over_the_film's_valence_edge_eV": 0.25, "share_on_the_guest": 0.17}, "lowest_empty_level": {"over_the_film's_valence_edge_eV": 1.57, "share_on_the_guest": 0.13}, "film's_strain_energy_eV": 3.11, "atoms_within_3.6_Å_of_the_guest_xyz": "H -0.85 0.18 -1.34; H 0.82 -0.87 1.44; C 1.73 1.14 0.05; C 0.22 -0.91 -1.87; H -2.24 -0.83 0.07; H -0.63 -1.59 -1.86; Si 2.29 -0.37 1.04; H -0.95 2.28 -1.26; Si 1.13 2.15 1.55; H -2.24 1.06 1.63; H -1.15 2.66 0.72; Si 1.49 1.99 -1.74; H 1.06 1.13 2.64; Si 1.84 -1.91 -1.60; H -2.86 0.63 -1.17; C 2.86 -1.75 0.02; C -0.21 2.74 -1.92; C -0.51 2.99 1.54; H -1.55 -1.90 2.46"}, "hops": [{"top_eV": 2.78, "neighbours_at_the_top_Å": "H 1.59, H 1.88, C 2.08", "next_site_eV": 1.39, "neighbours_there_Å": "H 1.91, C 2.36, Si 2.75", "guest_moves_Å": 1.0, "film's_largest_move_Å": 2.5}, {"top_eV": 1.73, "neighbours_at_the_top_Å": "H 2.12", "next_site_eV": 1.17, "neighbours_there_Å": "H 2.03, H 2.06", "guest_moves_Å": 4.0, "film's_largest_move_Å": 0.3, "lesser_sites_passed": 1}, {"top_eV": 2.15, "neighbours_at_the_top_Å": "H 1.85, C 2.19, Si 2.57", "next_site_eV": 0.9, "neighbours_there_Å": "C 2.22, C 2.55", "guest_moves_Å": 5.0, "film's_largest_move_Å": 0.2}, {"top_eV": 2.69, "neighbours_at_the_top_Å": "H 1.64, C 2.10, C 2.16", "next_site_eV": 0.5, "neighbours_there_Å": "H 1.56, C 2.02, C 2.08, C 2.16, Si 2.50", "guest_moves_Å": 0.6, "film's_largest_move_Å": 2.9}, {"top_eV": 1.28, "neighbours_at_the_top_Å": "H 1.56, C 1.93, H 2.11, Si 2.36", "next_site_eV": 0.69, "neighbours_there_Å": "H 1.56, C 1.94, H 1.96, C 2.17", "guest_moves_Å": 2.2, "film's_largest_move_Å": 1.7}], "film's_bonds_changed_at_the_end": {"broken": {"C–H": 1}, "made": {"C–H": 1}}, "lasting_change_in_the_film_eV": 0.0}}, "cell 2": {"search": "5 paths that a learned potential proposed, 272 pulls (25 of them drawing together atoms of the film that had lost a bond) and 15 bands met 135 sites and 21 converged saddles, in 12,463 force calls, of which the last 3,815 gained little or nothing.", "barrier_eV": {"r²SCAN": 2.49, "r²SCAN+rVV10": 2.45, "PBEsol": 2.05, "HSE06": 2.56, "DD-PBE0": 2.58}, "r²SCAN": {"lowest_site": {"film's_bonds_changed": {"broken": {"Si–C": 1, "Si–H": 1}, "made": {"Si–H": 1}}, "neighbours_Å": "H 1.57, C 1.97, H 1.97, H 2.08, Si 2.43", "cell's_moment_μB": 0, "film's_strain_energy_eV": 4.82, "atoms_within_3.6_Å_of_the_guest_xyz": "H -1.45 -0.46 0.38; C 0.79 0.27 -1.78; H -1.12 1.52 -0.56; H 0.43 -1.98 -0.48; Si 1.83 1.11 1.14; C 0.70 -2.40 0.51; Si -0.35 1.79 -1.85; H -0.17 -0.17 3.02; H -1.46 -2.14 -1.64; H -1.27 -1.39 2.46; H -0.69 2.61 1.57; Si 0.25 -0.99 -3.03; Si -0.88 -2.58 1.71; Si 2.65 -1.90 0.76; H 1.37 1.52 2.65; C 2.95 -0.28 1.81; Si 2.55 0.69 -2.29; H -3.12 1.16 1.07; C -1.40 -1.82 -2.69"}, "highest_top": {"distance_from_the_lowest_site_Å": 9.8, "film's_bonds_changed_since_then": {"broken": {"Si–H": 1, "Si–C": 1}, "made": {"Si–C": 1, "Si–H": 1}}, "neighbours_Å": "H 1.76, C 2.01, H 2.07", "cell's_moment_μB": 0, "film's_strain_energy_eV": 2.29, "atoms_within_3.6_Å_of_the_guest_xyz": "H 0.15 -0.23 1.74; C -1.61 1.09 0.52; H 1.63 -1.25 -0.25; H 0.13 -1.85 -1.86; Si -0.90 0.96 2.28; Si 2.74 -0.46 0.40; H -1.63 -1.83 -1.42; C 2.37 1.33 0.81; H 2.05 1.99 0.01; H 1.78 1.49 1.71; Si -2.89 -0.28 0.08; H 0.48 2.87 -0.06; H -1.55 1.48 -2.09; Si -1.70 2.35 -0.90; C -2.34 -1.93 -0.60; H 0.09 2.02 2.51; H 0.07 0.76 -3.31; C 0.68 -1.92 -2.80; H 2.18 -0.51 2.66; C -0.26 3.47 -0.59; H 1.72 -1.72 -2.55; H -0.26 -2.44 2.57"}, "hops": [{"top_eV": 2.06, "neighbours_at_the_top_Å": "H 1.61, H 1.91, C 2.02, H 2.07", "next_site_eV": 1.68, "neighbours_there_Å": "H 1.86, H 1.91", "guest_moves_Å": 1.0, "film's_largest_move_Å": 2.4, "lesser_sites_passed": 2}, {"top_eV": 2.14, "top_is": "the highest point of a pull or a band, as no saddle converged", "neighbours_at_the_top_Å": "H 1.88, H 1.92", "next_site_eV": 1.98, "neighbours_there_Å": "H 1.88, H 1.95, C 2.39", "guest_moves_Å": 3.5, "film's_largest_move_Å": 1.4, "lesser_sites_passed": 2}, {"top_eV": 2.21, "neighbours_at_the_top_Å": "H 1.83", "next_site_eV": 1.91, "neighbours_there_Å": "H 2.09", "guest_moves_Å": 3.2, "film's_largest_move_Å": 1.2}, {"top_eV": 2.25, "neighbours_at_the_top_Å": "H 1.99", "next_site_eV": 1.98, "neighbours_there_Å": "H 2.11", "guest_moves_Å": 2.6, "film's_largest_move_Å": 0.3}, {"top_eV": 2.49, "neighbours_at_the_top_Å": "H 1.76, C 2.01, H 2.07", "next_site_eV": 1.36, "neighbours_there_Å": "H 1.56, H 1.73, C 1.91, H 2.11", "guest_moves_Å": 2.3, "film's_largest_move_Å": 2.0, "lesser_sites_passed": 2}], "film's_bonds_changed_at_the_end": {"broken": {"Si–H": 2, "Si–C": 1}, "made": {"Si–C": 1, "Si–H": 1, "Si–Si": 1}}, "lasting_change_in_the_film_eV": 2.98}}, "cell 3": {"search": "7 paths that a learned potential proposed, 233 pulls (77 of them drawing together atoms of the film that had lost a bond) and 9 bands met 144 sites and 38 converged saddles, in 13,484 force calls, of which the last 7,380 gained little or nothing.", "barrier_eV": {"r²SCAN+rVV10": 3.83, "PBEsol": 3.18, "HSE06": 3.86, "DD-PBE0": 3.86}, "r²SCAN": {"lowest_site": {"film's_bonds_changed": {"broken": {"Si–C": 1, "C–H": 2}, "made": {"Si–H": 1, "C–H": 1}}, "neighbours_Å": "H 1.69, H 1.76, C 1.89, C 1.90", "cell's_moment_μB": 0, "film's_strain_energy_eV": 4.18, "atoms_within_3.6_Å_of_the_guest_xyz": "H -1.27 -0.67 -0.89; H -0.40 1.62 -0.56; C 1.29 -0.82 -1.10; C -0.26 -0.05 1.88; H -0.05 -1.12 1.97; H 1.94 1.60 0.71; Si -2.77 -0.38 -0.68; Si 2.87 -0.29 -0.25; C 2.48 0.80 1.27; Si -1.75 2.33 -0.12; C -2.77 0.95 0.64; Si 1.23 0.68 2.70; Si 0.92 -0.49 -2.90; Si -2.03 0.22 2.31; Si 1.73 -2.58 -0.65; H 0.41 0.91 -3.05; H 0.97 -3.08 0.53; H -1.15 -1.72 -2.61; H -2.26 -2.57 0.16; H -0.43 -2.68 2.11"}, "highest_top": {"distance_from_the_lowest_site_Å": 0.3, "film's_bonds_changed_since_then": {"broken": {"Si–H": 1, "C–H": 1}, "made": {"Si–C": 1, "C–H": 2}}, "neighbours_Å": "H 1.82, H 1.84, H 2.10", "cell's_moment_μB": 0, "film's_strain_energy_eV": 3.14, "atoms_within_3.6_Å_of_the_guest_xyz": "H 0.35 -1.67 -0.63; H -0.89 -1.54 -0.47; C 1.43 -1.17 -0.93; H -0.10 -1.58 1.39; H -0.29 2.27 0.53; C -0.22 -0.82 2.19; Si -2.38 -0.48 -0.48; H 1.99 1.25 0.88; C -2.66 0.85 0.86; C 2.55 0.47 1.43; H 0.69 0.70 -2.82; Si -1.76 2.44 0.22; Si 1.14 -0.72 -2.74; Si 3.02 -0.57 -0.06; Si 1.29 0.16 2.82; Si -1.95 0.07 2.44; H -0.91 -1.90 -2.40; H -1.95 0.12 -2.85; H 0.75 1.54 3.02; H -2.13 -2.72 0.43; H -1.22 2.43 -2.23; Si 2.03 -2.93 -0.50"}, "hops": [{"top_eV": 2.14, "neighbours_at_the_top_Å": "H 1.64, H 1.69, H 1.73, C 1.88", "next_site_eV": 0.47, "neighbours_there_Å": "H 1.68, C 1.89, H 1.90, C 1.92", "guest_moves_Å": 0.4, "film's_largest_move_Å": 4.6, "lesser_sites_passed": 2}, {"top_eV": 2.14, "neighbours_at_the_top_Å": "H 1.64, H 1.68, H 1.73, C 1.88", "next_site_eV": 1.26, "neighbours_there_Å": "H 1.60, H 1.71, C 1.92, C 1.95", "guest_moves_Å": 0.8, "film's_largest_move_Å": 4.3}, {"top_eV": 2.57, "neighbours_at_the_top_Å": "H 1.61, H 1.80, C 1.89, C 1.94", "next_site_eV": 1.01, "neighbours_there_Å": "H 1.89, C 1.91, C 1.98, Si 2.38", "guest_moves_Å": 1.0, "film's_largest_move_Å": 4.3}, {"neighbours_at_the_top_Å": "H 1.82, H 1.84, H 2.10", "next_site_eV": 1.76, "neighbours_there_Å": "H 2.04, C 2.54", "guest_moves_Å": 3.3, "film's_largest_move_Å": 4.2, "lesser_sites_passed": 1}, {"top_eV": 2.03, "neighbours_at_the_top_Å": "H 1.86, H 2.01", "next_site_eV": 1.82, "neighbours_there_Å": "H 1.93", "guest_moves_Å": 5.3, "film's_largest_move_Å": 0.2, "lesser_sites_passed": 2}, {"top_eV": 2.47, "neighbours_at_the_top_Å": "H 1.89, H 2.10", "next_site_eV": 2.27, "neighbours_there_Å": "H 1.91, H 2.09", "guest_moves_Å": 3.4, "film's_largest_move_Å": 0.8, "lesser_sites_passed": 1}], "film's_bonds_changed_at_the_end": {"broken": {"Si–H": 1, "C–H": 1}, "made": {"Si–C": 1, "C–H": 2}}, "lasting_change_in_the_film_eV": -2.98}}}, "doubts": ["Some of these results are doubtful; see the notes after them."], "notes_on_the_results": {"doubts": ["In cell 2 the guest leaves the film damaged, so a lower way probably exists, which may be a collective one."]}, "run_times": ["further relaxations at one charge, in r²SCAN at the searches' cutoff, in our DFT code, 3 runs (145 atoms): 762 to 926 s each on 8 vCPUs (AMD EPYC).", "a stretch of the search for hops, in r²SCAN at the searches' cutoff, in our DFT code, 9 runs (145 atoms): 1,204 to 7,273 s each on 8 vCPUs (AMD EPYC).", "searches for saddles and their ends with a learned potential, and not DFT, 6 runs (145 atoms): 237 to 814 s each on one shared H100.", "saddles from proposed paths, in r²SCAN at the searches' cutoff, in our DFT code, 3 runs (145 atoms): 1,165 to 7,760 s each on 8 vCPUs (AMD EPYC, Intel Xeon).", "single points in r²SCAN, with the search for lower states, in our DFT code, 11 runs (144 to 145 atoms): 51 to 488 s each on 8 vCPUs (AMD EPYC).", "single points in r²SCAN, then r²SCAN+rVV10, then PBEsol, with the search for lower states, in our DFT code, 7 runs (145 atoms): 80 to 477 s each on 8 vCPUs (AMD EPYC).", "single points in HSE06, then DD-PBE0, with the search for lower states, in our DFT code, 7 runs (145 atoms): 13 to 43 s each on one H200.", "relaxations of the film with the guest taken out, in r²SCAN at the searches' cutoff, in our DFT code, 3 runs (144 atoms): 238 to 300 s each on 4 vCPUs (AMD EPYC).", "bands that could complete a lower chain, in r²SCAN at the searches' cutoff, in our DFT code, 2 runs (145 atoms): 32 to 62 s each on one H100."]}